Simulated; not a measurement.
{"subject": "Diffusion of Cu in place of Si, with one Si vacancy, along the coincidence interface of tetragonal MoSi2(110) with N-terminated TiN(111)", "series": ["Vacancies, alone or with a guest, diffusing along the coincidence interface of tetragonal MoSi2(110) with N-terminated TiN(111), in which the moving element changes", "Diffusion of Cu in place of Si, with one Si vacancy, along interfaces of MoSi2 (C11b), in which the liner or cap changes"], "method": "Plane-wave PAW r²SCAN, at a cutoff of 510 eV, with no spin–orbit coupling, zero-point energy, tunnelling or entropy. The periodic cell has 141 sites and one defect, 9.0 Å from its images. Its size is fixed, as are the atoms at its second interface, 14.2 Å away through the MoSi2 and 9.4 Å on the other side. The perfect crystal's cell has 81 sites, and meshes that are about as dense. The perfect crystal's lowest form was also relaxed in r²SCAN in a cell of 432 sites. That changes its lowest energy by -0.67 eV in r²SCAN, -0.64 eV in PBEsol and -0.63 eV in RPBE, and the segregation energies count from there. The perfect crystal's barriers are still the smaller cell's. A learned potential proposed the defect's forms and the hops between them, some of several atoms at once, from 4.5 Å into the MoSi2, where heights are negative, to 1.0 Å beyond the interface. The guest wasn't tried on the sites of the TiN or inside that, where it may lie lower. An optimiser of ours then relaxed on r²SCAN's forces the forms that might be lowest, and the forms and saddles of the lowest routes, aiming at 0.03 eV/Å, on 6 k-points and with a Gaussian smearing of 0.25 eV. Those runs had no spin. It passed by those of the host's hops that the potential, corrected by the case's DFT results, put about 0.3 eV or more under their route's top. Hops in which atoms pass from site to site in a ring round the cell, or that take an antisite about half its width from the rest of the defect, were left out. Each relaxed hop was traced from end to end, in steps that move no atom by more than about 1 Å, so a short one may have no points but its ends and its top. No frequencies were calculated. Each energy is a single point on 35 k-points, with a search for lower electronic states, extrapolated from a smearing of 0.15 eV. There the program solves a few k-points and interpolates to the rest, and the search's trials take a coarser mesh. The other methods are such single points on r²SCAN's deciding structures, on 35 k-points, scaled to their own volume of MoSi2: PBEsol (480 eV, lengths × 0.9978) and RPBE (480 eV, lengths × 1.0101). Lengths, charges and moments are r²SCAN's. A route is a chain of hops that carries Cu on without end, at least partly along the named direction, and its migration barrier is its highest point over that defect's lowest form. A guest and its vacancy or extra atom travel together, within about half the cell's width, so routes on which they part are left out. Of the host's atoms only Si was sent from site to site, so forms and routes with antisites weren't sought, though any that turned up count. They could raise or lower the barrier. Each migration barrier counts from the lowest state in its own cell, so where the interface binds the mover it can have a higher one than the crystal and still carry more.", "known_errors": "In random cases without a gap, a second search, twice as hard and on another potential, changed the easiest direction's value by 0.03 eV on average (2% of the mean value), and by over 0.1 eV in 4 of 32, and the other direction's by 0.02 eV on average (1% of the mean value), and by over 0.1 eV in 3 of 32. In tests, mostly of metals' grain boundaries, a new search in a cell of about twice the area changed the easiest direction's value by 0.15 eV on average (8% of the mean value), and by over 0.1 eV in 7 of 12, and the other direction's by 0.13 eV on average (6% of the mean value), and by over 0.1 eV in 3 of 11. One ordered boundary or interface at 0 K isn't a real one, which is more disordered and has many routes. In MoSi2 and WSi2 a defect's energy can converge slowly with the cell's size. So a weak binding's sign may differ at a lower coverage. ", "lab_check": "This sort missed its lab check, of activation energies along wires' interfaces. Differences between liners or caps were off by 0.39 eV, or 128% of their measured size. Real liners and caps are often amorphous, and ours are crystals.", "clean_interface": {"method": "r²SCAN", "surface_cells_of_wire_and_partner": [4, 9], "angle_between_their_shortest_lattice_vectors_deg": 0.1, "wire_strain_percent": 0, "partner_principal_strains_percent": [0.9, 0.6], "wire_thickness_A": 14.2, "partner_thickness_A": 9.4, "wire_atoms_in_a_full_layer": 12, "wire_atoms_added_at_the_interface": 6, "wires_outer_layers": [{"atoms": 6, "spacing_from_the_partners_first_layer_A": 0.97}, {"atoms": 12, "spacing_from_the_partners_first_layer_A": 3.25}], "pairs_across_the_interface": {"Mo-N": {"shortest_A": 2.11, "within_2.7_A": {"pairs_per_nm2": 8.5, "mean_A": 2.15}}, "Mo-Ti": {"shortest_A": 2.66, "within_3.77_A": {"pairs_per_nm2": 8.5, "mean_A": 2.81}}, "Si-N": {"shortest_A": 1.81, "within_2.18_A": {"pairs_per_nm2": 16.9, "mean_A": 1.86}}, "Si-Ti": {"shortest_A": 2.41, "within_3.25_A": {"pairs_per_nm2": 14.1, "mean_A": 2.8}}}, "work_of_separation_J_m2": 3.15, "parted_face": "The faces keep the interface's own arrangement or number of atoms, so they aren't both perfect.", "work_of_adhesion_against_a_perfect_face_J_m2": 2.27, "work_of_parting_one_layer_within_the_wire_J_m2": 4.23, "found_by": "learned potentials' searches over translations and the number of the wire's formula units, with the lowest forms relaxed in r²SCAN. The orientation and termination were chosen, and the interface was kept sharp."}, "in_the_perfect_crystal": [{"defect": "Cu in place of Si, with one Si vacancy", "searched": {"PET-MAD": {"starts": 42, "forms": 12, "paths": 11}, "r²SCAN": {"forms": 7, "paths": 2}}, "forms": [{"form": "A", "Cu": {"neighbours_A": {"Si": [2.45, 2.45, 2.53, 2.58, 3.15, 3.15, 3.18, 3.18], "Mo": [2.65, 2.68, 2.7, 2.7, 2.73]}, "next_atom_beyond_those_A": 4.11, "Voronoi_volume_A3": 14.7, "from_the_nearest_Si_site_A": 0.09, "Bader_charge_e": -0.14}, "emptiest_Si_site_before_it_was_emptied": {"neighbours_A": {"Si": [2.58, 2.63, 2.63, 2.63, 2.63, 3.2, 3.2, 3.2, 3.2], "Mo": [2.6, 2.6, 2.6, 2.6, 2.62]}, "next_atom_beyond_those_A": 4.11, "Voronoi_volume_A3": 13.4}, "nearest_atom_to_that_site_now_A": 2.48, "Cu_to_that_A": 2.56, "over_the_lowest_form_eV": {"r²SCAN": 0.0}}, {"form": "B", "Cu": {"neighbours_A": {"Si": [2.52, 2.52, 2.52, 2.52, 2.54, 3.17, 3.17, 3.18, 3.18], "Mo": [2.65, 2.69, 2.69, 2.69, 2.69]}, "next_atom_beyond_those_A": 4.07, "Voronoi_volume_A3": 13.2, "from_the_nearest_Si_site_A": 0.06, "Bader_charge_e": -0.17}, "emptiest_Si_site_before_it_was_emptied": {"neighbours_A": {"Si": [2.58, 2.63, 2.63, 2.63, 2.63, 3.2, 3.2, 3.2, 3.2], "Mo": [2.6, 2.6, 2.6, 2.6, 2.62]}, "next_atom_beyond_those_A": 4.11, "Voronoi_volume_A3": 13.4}, "nearest_atom_to_that_site_now_A": 2.48, "Cu_to_that_A": 6.36, "over_the_lowest_form_eV": {"r²SCAN": 0.13}}, {"form": "C", "Cu": {"neighbours_A": {"Si": [2.52, 2.52, 2.52, 2.52, 2.53, 3.16, 3.17, 3.17, 3.17], "Mo": [2.65, 2.69, 2.69, 2.69, 2.69]}, "next_atom_beyond_those_A": 4.07, "Voronoi_volume_A3": 13.1, "from_the_nearest_Si_site_A": 0.05, "Bader_charge_e": -0.18}, "emptiest_Si_site_before_it_was_emptied": {"neighbours_A": {"Si": [2.58, 2.63, 2.63, 2.63, 2.63, 3.2, 3.2, 3.2, 3.2], "Mo": [2.6, 2.6, 2.6, 2.6, 2.62]}, "next_atom_beyond_those_A": 4.11, "Voronoi_volume_A3": 13.4}, "nearest_atom_to_that_site_now_A": 2.46, "Cu_to_that_A": 6.1, "over_the_lowest_form_eV": {"r²SCAN": 0.16}}, {"form": "D", "Cu": {"neighbours_A": {"Si": [2.47, 2.47, 2.5, 2.56, 2.56], "Mo": [2.66, 2.66, 2.67, 2.73, 2.73]}, "next_atom_beyond_those_A": 3.17, "Voronoi_volume_A3": 13.3, "from_the_nearest_Si_site_A": 0.09, "Bader_charge_e": -0.21}, "emptiest_Si_site_before_it_was_emptied": {"neighbours_A": {"Si": [2.58, 2.63, 2.63, 2.63, 2.63, 3.2, 3.2, 3.2, 3.2], "Mo": [2.6, 2.6, 2.6, 2.6, 2.62]}, "next_atom_beyond_those_A": 4.11, "Voronoi_volume_A3": 13.4}, "nearest_atom_to_that_site_now_A": 2.47, "Cu_to_that_A": 3.12, "over_the_lowest_form_eV": {"r²SCAN": 0.32}}], "main_hops": [{"hop": 1, "between_forms": ["A", "A"], "atoms_that_move_A": [["Cu", 2.5]], "Cu_at_the_top": {"neighbours_A": {"Mo": [2.46, 2.46], "Si": [2.53, 2.53, 2.53, 2.53]}, "next_atom_beyond_those_A": 3.19, "Voronoi_volume_A3": 16.3, "Bader_charge_e": -0.02}, "top_over_its_two_ends_eV": {"r²SCAN": [0.34, 0.34]}, "top_over_the_lowest_form_eV": {"r²SCAN": 0.34}}, {"hop": 2, "between_forms": ["D", "A"], "atoms_that_move_A": [["Si", 2.52]], "Si_at_the_top": {"neighbours_A": {"Cu": [2.32], "Mo": [2.39, 2.4], "Si": [2.43]}, "next_atom_beyond_those_A": 2.78, "Voronoi_volume_A3": 16.4, "Bader_charge_e": 0.05}, "top_over_its_two_ends_eV": {"r²SCAN": [0.27, 0.59]}, "top_over_the_lowest_form_eV": {"r²SCAN": 0.59}}], "lowest_route_in_any_direction": {"hops_in_a_repeat": 10, "repeat_A": 4.53, "highest_hop": 2}}], "at_the_interface": [{"defect": "Cu in place of Si, with one Si vacancy", "searched": {"PET-MAD": {"starts": 233, "forms": 294, "paths": 655}, "r²SCAN": {"forms": 26, "paths": 15, "further_tops_looked_at": 29}}, "forms": [{"form": "A", "Cu": {"height_A": -1.85, "neighbours_A": {"Si": [2.46, 2.54, 2.57, 2.71], "Mo": [2.63, 2.73, 2.74, 2.75]}, "next_atom_beyond_those_A": 3.19, "Voronoi_volume_A3": 16.7, "from_the_nearest_Si_site_A": 0.19, "Bader_charge_e": 0.0}, "emptiest_Si_site_before_it_was_emptied": {"height_A": 0.32, "neighbours_A": {"N": [1.81, 1.86, 1.87]}, "next_atom_beyond_those_A": 2.48, "Voronoi_volume_A3": 11.9}, "nearest_atom_to_that_site_now_A": 1.82, "Cu_to_that_A": 3.88, "over_the_lowest_form_eV": {"r²SCAN": 0.0}}, {"form": "B", "Cu": {"height_A": -1.73, "neighbours_A": {"Si": [2.49, 2.54, 2.55, 2.75, 3.01], "Mo": [2.65, 2.68, 2.74, 2.88]}, "next_atom_beyond_those_A": 3.19, "Voronoi_volume_A3": 16.3, "from_the_nearest_Si_site_A": 0.27, "Bader_charge_e": 0.01}, "emptiest_Si_site_before_it_was_emptied": {"height_A": 0.32, "neighbours_A": {"N": [1.83, 1.83, 1.84]}, "next_atom_beyond_those_A": 2.43, "Voronoi_volume_A3": 11.6}, "nearest_atom_to_that_site_now_A": 1.85, "Cu_to_that_A": 3.1, "over_the_lowest_form_eV": {"r²SCAN": 0.01}}, {"form": "C", "Cu": {"height_A": -1.74, "neighbours_A": {"Si": [2.48, 2.53, 2.54, 2.74, 3.01], "Mo": [2.66, 2.68, 2.74, 2.88]}, "next_atom_beyond_those_A": 3.2, "Voronoi_volume_A3": 16.5, "from_the_nearest_Si_site_A": 0.26, "Bader_charge_e": 0.02}, "emptiest_Si_site_before_it_was_emptied": {"height_A": 0.32, "neighbours_A": {"N": [1.83, 1.83, 1.84]}, "next_atom_beyond_those_A": 2.43, "Voronoi_volume_A3": 11.6}, "nearest_atom_to_that_site_now_A": 1.86, "Cu_to_that_A": 3.12, "over_the_lowest_form_eV": {"r²SCAN": 0.07}}, {"form": "D", "Cu": {"height_A": -1.76, "neighbours_A": {"Si": [2.53, 2.54, 2.56, 2.71, 2.75, 2.77], "Mo": [2.66, 2.68, 2.69, 2.86]}, "next_atom_beyond_those_A": 3.3, "Voronoi_volume_A3": 15.2, "from_the_nearest_Si_site_A": 0.34, "Bader_charge_e": -0.04}, "emptiest_Si_site_before_it_was_emptied": {"height_A": 0.32, "neighbours_A": {"N": [1.81, 1.86, 1.87]}, "next_atom_beyond_those_A": 2.48, "Voronoi_volume_A3": 11.9}, "nearest_atom_to_that_site_now_A": 1.82, "Cu_to_that_A": 2.61, "over_the_lowest_form_eV": {"r²SCAN": 0.17}}, {"form": "E", "Cu": {"height_A": -0.29, "neighbours_A": {"N": [1.89], "Si": [2.22]}, "next_atom_beyond_those_A": 2.52, "Voronoi_volume_A3": 16.4, "from_the_nearest_Si_site_A": 1.48, "Bader_charge_e": 0.02, "moment_muB": 0.01}, "emptiest_Si_site_before_it_was_emptied": {"height_A": -2.07, "neighbours_A": {"Mo": [2.55, 2.55, 2.57, 2.58], "Si": [2.55, 2.64, 2.64, 2.64, 2.94, 2.94, 2.98, 3.14, 3.14]}, "next_atom_beyond_those_A": 3.57, "Voronoi_volume_A3": 13.9}, "nearest_atom_to_that_site_now_A": 2.3, "Cu_to_that_A": 2.59, "over_the_lowest_form_eV": {"r²SCAN": 0.9}}], "main_hops": [{"hop": 1, "between_forms": ["one that isn't listed", "one that isn't listed"], "atoms_that_move_A": [["Si", 2.45]], "Si_at_the_top": {"height_A": -0.12, "neighbours_A": {"N": [1.75]}, "next_atom_beyond_those_A": 2.26, "Voronoi_volume_A3": 13.1, "Bader_charge_e": 1.19}, "top_over_the_lowest_form_eV": {"r²SCAN": 1.3}}, {"hop": 2, "between_forms": ["E", "D"], "atoms_that_move_A": [["Cu", 2.31]], "Cu_at_the_top": {"height_A": -0.72, "neighbours_A": {"N": [2.21], "Si": [2.28, 2.32], "Mo": [2.52]}, "next_atom_beyond_those_A": 2.9, "Voronoi_volume_A3": 16.5, "Bader_charge_e": 0.09}, "top_over_its_two_ends_eV": {"r²SCAN": [0.46, 1.19]}, "top_over_the_lowest_form_eV": {"r²SCAN": 1.36}}], "lowest_route_along_[-111]": {"hops_in_a_repeat": 24, "repeat_A": {"[-111]": 4.54, "the normal to [-111]": 7.84}, "highest_hop": 2, "migration_barrier_eV": {"r²SCAN": 1.36, "PBEsol": 1.43, "RPBE": 1.35}}, "lowest_route_along_the_normal_to_[-111]": {"hops_in_a_repeat": 24, "repeat_A": {"[-111]": 4.54, "the normal to [-111]": 7.84}, "highest_hop": 2, "migration_barrier_eV": {"r²SCAN": 1.36, "PBEsol": 1.43, "RPBE": 1.35}}}], "result": {"along [-111]": {"migration_barrier_eV": {"r²SCAN": 1.36, "PBEsol": 1.43, "RPBE": 1.35}}, "along the normal to [-111]": {"migration_barrier_eV": {"r²SCAN": 1.36, "PBEsol": 1.43, "RPBE": 1.35}}, "segregation_energy_eV_negative_if_bound": {"r²SCAN": -1.98, "PBEsol": -1.61, "RPBE": -1.88}, "easiest_top_over_the_lowest_state_in_the_perfect_crystal_eV": {"r²SCAN": -0.63, "PBEsol": -0.18, "RPBE": -0.53}, "with_the_segregation_energy_counted": {"about": "That difference plus the segregation energy is the change in the activation energy of the flux that this defect carries, while it's dilute and in equilibrium with the perfect crystal. A strongly bound one soon fills its sites, and then gains less. Another defect may carry more."}, "log10_rates": {"about": "The common logarithm of (kT/h) exp(−E/kT), per second, with that migration barrier as E. The prefactor is assumed, and entropies and correlation are left out, so it may be off by a few powers of ten. It's for a defect that is already there.", "at_100_C": {"easiest direction": {"r²SCAN": -5.5, "PBEsol": -6.4, "RPBE": -5.3, "spread": 1.1}}, "at_400_C": {"easiest direction": {"r²SCAN": 3.0, "PBEsol": 2.4, "RPBE": 3.0, "spread": 0.6}}}}, "structures": {"of": "Cu in place of Si, with one Si vacancy, at the interface, relaxed in r²SCAN", "cell_A": [[9.0347, 0.0, 0.0], [4.4959, 7.8367, 0.0], [1.022, 0.5919, 23.6454]], "interface_at_z_A": 11.82, "symbols": "Mo Mo Mo Mo Ti Ti Ti Ti Ti Ti Ti Ti Ti N N N N N N N N N Si Si Si Si Si Si Si Si Mo Mo Mo Mo Mo Mo Mo Mo Mo Mo Mo Mo Mo Mo Mo Mo Mo Mo Mo Mo N N N N N N N N N Ti Ti Ti Ti Ti Ti Ti Ti Ti N N N N N N N N N Ti Ti Ti Ti Ti Ti Ti Ti Ti N N N N N N N N N Mo Mo Si Si Si Si Si Si Si Si Si Si Si Si Si Si Si Si Si Si Si Si Si Si Si Si Si Si Si Si Si Si Si Si Si Si Si Si Si Si Si Si Si Si Cu", "lowest_form_A": [[4.51, 1.83, 22.25], [9.05, 1.76, 21.85], [6.72, 5.64, 22.26], [11.35, 5.63, 22.25], [7.48, 6.09, 19.26], [4.51, 0.9, 19.25], [5.97, 3.5, 19.18], [10.53, 6.09, 19.25], [7.52, 0.87, 19.2], [9.01, 3.48, 19.15], [4.49, 6.07, 19.18], [1.48, 0.88, 19.15], [2.99, 3.49, 19.2], [9.01, 5.1, 20.23], [10.59, 7.89, 20.31], [7.52, 2.63, 20.37], [12.02, 5.24, 20.22], [13.54, 7.84, 20.37], [10.52, 2.62, 20.31], [6.03, 5.24, 20.21], [7.39, 7.9, 20.23], [4.51, 2.61, 20.22], [6.8, 3.04, 22.03], [4.54, 4.38, 22.4], [11.23, 3.02, 22.0], [9.05, 4.55, 21.96], [8.98, 6.95, 22.47], [6.93, 8.21, 21.96], [13.53, 7.01, 22.03], [11.17, 8.22, 22.04], [9.15, 7.07, 0.81], [4.6, 7.07, 0.74], [6.88, 3.13, 0.75], [2.35, 3.13, 0.82], [10.26, 5.13, 3.05], [5.74, 5.12, 3.05], [8.02, 1.21, 3.02], [3.5, 1.2, 3.05], [2.36, 3.19, 5.29], [6.88, 3.19, 5.3], [4.61, 7.11, 5.3], [9.14, 7.11, 5.3], [3.49, 1.27, 7.56], [8.04, 1.27, 7.56], [5.75, 5.17, 7.53], [10.28, 5.15, 7.57], [9.13, 7.15, 9.66], [4.7, 7.09, 9.84], [6.82, 3.37, 9.85], [2.36, 3.22, 9.86], [4.53, 2.84, 12.96], [6.02, 5.06, 13.2], [7.61, 7.87, 13.02], [7.36, 2.67, 13.13], [9.02, 5.17, 13.19], [10.36, 7.82, 13.16], [10.7, 2.68, 13.09], [12.03, 5.06, 13.18], [13.47, 7.75, 12.97], [3.02, 1.67, 14.35], [4.5, 4.39, 14.4], [6.0, 6.89, 14.04], [6.01, 1.64, 14.27], [7.53, 4.36, 14.38], [9.0, 6.78, 14.39], [8.99, 1.74, 14.12], [10.51, 4.35, 14.32], [12.11, 6.95, 14.0], [4.5, 0.85, 15.52], [5.99, 3.44, 15.56], [7.47, 6.08, 15.54], [7.5, 0.82, 15.42], [9.01, 3.43, 15.54], [10.52, 6.05, 15.53], [1.5, 0.84, 15.44], [3.01, 3.45, 15.55], [4.48, 6.1, 15.46], [7.52, 7.8, 16.72], [4.51, 2.6, 16.76], [6.02, 5.24, 16.71], [10.48, 7.82, 16.73], [7.5, 2.57, 16.72], [9.0, 5.19, 16.79], [13.51, 7.82, 16.63], [10.52, 2.6, 16.72], [11.99, 5.21, 16.73], [9.01, 6.95, 17.98], [6.02, 1.72, 17.95], [7.5, 4.33, 17.94], [12.03, 6.97, 17.93], [9.01, 1.71, 17.93], [10.52, 4.34, 17.95], [5.98, 6.97, 17.92], [2.99, 1.72, 17.93], [4.49, 4.36, 17.96], [8.99, 3.45, 12.07], [1.35, 0.92, 11.99], [6.92, 0.55, 0.72], [4.62, 1.83, 0.78], [2.36, 0.56, 0.78], [9.11, 1.82, 0.67], [9.15, 4.43, 0.78], [6.84, 5.74, 0.87], [4.63, 4.46, 0.83], [11.38, 5.76, 0.78], [12.53, 6.45, 3.03], [10.26, 7.74, 3.06], [8.02, 6.44, 3.06], [5.72, 7.74, 3.04], [10.27, 2.51, 3.06], [8.0, 3.8, 3.04], [5.77, 2.52, 3.03], [3.47, 3.8, 3.05], [4.62, 4.5, 5.32], [11.39, 5.8, 5.32], [9.15, 4.5, 5.32], [6.86, 5.79, 5.3], [2.38, 0.59, 5.31], [9.14, 1.88, 5.33], [6.91, 0.59, 5.3], [4.62, 1.88, 5.32], [5.78, 2.57, 7.6], [3.47, 3.84, 7.6], [10.26, 2.55, 7.62], [8.02, 3.87, 7.61], [8.0, 6.47, 7.52], [5.73, 7.77, 7.61], [12.55, 6.5, 7.61], [10.29, 7.8, 7.59], [4.68, 1.91, 9.8], [2.47, 0.56, 9.81], [9.01, 1.88, 9.97], [9.13, 4.66, 9.88], [6.9, 5.88, 9.78], [4.59, 4.56, 9.76], [11.38, 5.92, 9.79], [9.07, 7.58, 11.99], [3.04, 3.59, 12.18], [6.06, 3.57, 12.2], [6.88, 0.64, 9.97]], "top_of_the_easiest_route_A": [[4.51, 1.83, 22.25], [9.05, 1.76, 21.85], [6.72, 5.64, 22.26], [11.35, 5.63, 22.25], [7.48, 6.09, 19.26], [4.51, 0.9, 19.25], [5.97, 3.5, 19.18], [10.53, 6.09, 19.25], [7.52, 0.87, 19.2], [9.01, 3.48, 19.15], [4.49, 6.07, 19.18], [1.48, 0.88, 19.15], [2.99, 3.49, 19.2], [9.01, 5.1, 20.23], [10.59, 7.89, 20.31], [7.52, 2.63, 20.37], [12.02, 5.24, 20.22], [13.54, 7.84, 20.37], [10.52, 2.62, 20.31], [6.03, 5.24, 20.21], [7.39, 7.9, 20.23], [4.51, 2.61, 20.22], [6.8, 3.04, 22.03], [4.54, 4.38, 22.4], [11.23, 3.02, 22.0], [9.05, 4.55, 21.96], [8.98, 6.95, 22.47], [6.93, 8.21, 21.96], [13.53, 7.01, 22.03], [11.17, 8.22, 22.04], [9.15, 7.09, 0.81], [4.6, 7.09, 0.74], [6.88, 3.15, 0.74], [2.35, 3.15, 0.82], [10.26, 5.16, 3.04], [5.74, 5.15, 3.04], [8.02, 1.24, 3.01], [3.5, 1.23, 3.04], [2.37, 3.23, 5.3], [6.89, 3.23, 5.29], [4.61, 7.16, 5.29], [9.14, 7.15, 5.28], [3.5, 1.31, 7.53], [8.03, 1.33, 7.53], [5.78, 5.24, 7.5], [10.28, 5.22, 7.58], [9.17, 7.24, 9.65], [4.6, 7.33, 9.8], [6.9, 3.28, 9.85], [2.32, 3.24, 9.85], [4.51, 2.75, 13.0], [5.98, 5.01, 13.15], [7.6, 7.84, 13.01], [7.37, 2.61, 13.16], [9.02, 5.14, 13.18], [10.35, 7.79, 13.17], [10.7, 2.65, 13.09], [12.04, 5.02, 13.2], [13.45, 7.74, 13.0], [3.02, 1.65, 14.36], [4.5, 4.35, 14.42], [6.0, 6.87, 14.07], [6.0, 1.6, 14.31], [7.52, 4.34, 14.36], [8.99, 6.75, 14.38], [8.99, 1.71, 14.11], [10.51, 4.32, 14.32], [12.1, 6.92, 14.02], [4.5, 0.83, 15.53], [5.99, 3.43, 15.56], [7.46, 6.06, 15.53], [7.5, 0.8, 15.44], [9.0, 3.41, 15.53], [10.51, 6.03, 15.53], [1.49, 0.81, 15.44], [3.0, 3.43, 15.55], [4.48, 6.08, 15.46], [7.51, 7.78, 16.71], [4.5, 2.58, 16.78], [6.02, 5.22, 16.71], [10.47, 7.8, 16.74], [7.5, 2.56, 16.73], [8.99, 5.18, 16.79], [13.51, 7.81, 16.63], [10.52, 2.57, 16.71], [11.98, 5.19, 16.73], [9.0, 6.94, 17.98], [6.02, 1.7, 17.95], [7.5, 4.32, 17.94], [12.02, 6.96, 17.93], [9.01, 1.7, 17.93], [10.52, 4.32, 17.95], [5.98, 6.96, 17.92], [2.99, 1.71, 17.93], [4.49, 4.35, 17.96], [8.98, 3.45, 12.07], [1.35, 0.86, 11.99], [6.92, 0.57, 0.72], [4.63, 1.84, 0.77], [2.36, 0.57, 0.78], [9.11, 1.83, 0.67], [9.16, 4.44, 0.78], [6.84, 5.76, 0.87], [4.63, 4.48, 0.83], [11.38, 5.78, 0.77], [12.53, 6.47, 3.03], [10.26, 7.77, 3.04], [8.02, 6.47, 3.06], [5.72, 7.76, 3.03], [10.28, 2.55, 3.05], [8.0, 3.83, 3.04], [5.78, 2.55, 3.03], [3.47, 3.84, 3.05], [4.62, 4.54, 5.32], [11.39, 5.84, 5.33], [9.16, 4.54, 5.32], [6.86, 5.83, 5.32], [2.39, 0.63, 5.3], [9.14, 1.92, 5.3], [6.91, 0.63, 5.29], [4.63, 1.93, 5.31], [5.77, 2.66, 7.6], [3.5, 3.92, 7.69], [10.28, 2.62, 7.59], [8.02, 3.92, 7.62], [8.01, 6.53, 7.51], [5.73, 7.84, 7.59], [12.57, 6.52, 7.62], [10.29, 7.85, 7.52], [6.85, 0.7, 9.75], [4.61, 2.1, 9.78], [2.48, 0.62, 9.77], [9.1, 1.99, 9.9], [9.13, 4.75, 9.92], [6.87, 5.92, 9.73], [11.51, 5.85, 9.82], [9.08, 7.62, 11.98], [3.04, 3.56, 12.18], [6.06, 3.4, 12.21], [5.18, 5.24, 11.1]]}, "run_times": ["search for forms and paths on the learned potential PET-MAD (140 atoms): 4,960 s on 16 vCPUs (AMD EPYC).", "r²SCAN relaxations of forms, paths and saddles in the DFT code, 16 runs (140 atoms): 11 to 311 s each on one H100.", "force constants on the learned potential PET-MAD, from which DFT's optimiser starts, 13 runs (140 atoms): 35 to 307 s each on 8 vCPUs (AMD EPYC, Intel Xeon).", "search for forms and paths on the learned potential PET-MAD, 17 runs (80 to 140 atoms): 2 to 569 s each on 8 vCPUs (AMD EPYC, Intel Xeon).", "r²SCAN single point, with a search for lower electronic states, in the DFT code, 9 runs (140 to 432 atoms): 42 to 106 s each on one H100.", "PBEsol stresses of the perfect crystal, for its lattice, in the DFT code (3 atoms): 20 s on 16 vCPUs (AMD EPYC).", "PBEsol single point, with a search for lower electronic states, in the DFT code, 6 runs (140 to 432 atoms): 23 to 31 s each on one H100.", "RPBE stresses of the perfect crystal, for its lattice, in the DFT code (3 atoms): 19 s on 16 vCPUs (AMD EPYC).", "RPBE single point, with a search for lower electronic states, in the DFT code, 6 runs (140 to 432 atoms): 25 to 39 s each on one H100.", "r²SCAN single point, with a search for lower electronic states, in the DFT code (141 atoms): 39 s on one H200.", "PBEsol single point, with a search for lower electronic states, in the DFT code (141 atoms): 22 s on one H200.", "RPBE single point, with a search for lower electronic states, in the DFT code (141 atoms): 22 s on one H200.", "r²SCAN relaxations of forms, paths and saddles in the DFT code, 7 runs (80 atoms): 114 to 560 s each on 8 vCPUs (AMD EPYC 9755).", "r²SCAN single point, with a search for lower electronic states, in the DFT code, 9 runs (80 to 81 atoms): 231 to 566 s each on 8 vCPUs (AMD EPYC, AMD EPYC 9755).", "PBEsol single point, with a search for lower electronic states, in the DFT code, 5 runs (80 to 81 atoms): 141 to 241 s each on 8 vCPUs (AMD EPYC, AMD EPYC 9755).", "RPBE single point, with a search for lower electronic states, in the DFT code, 5 runs (80 to 81 atoms): 97 to 246 s each on 8 vCPUs (AMD EPYC, AMD EPYC 9755).", "r²SCAN relaxation (80 atoms): 80 s on 8 vCPUs (AMD EPYC 9755).", "rev-vdW-DF2 stresses of the perfect crystal, for its lattice, in the DFT code (3 atoms): 36 s on 16 vCPUs (Intel Xeon).", "rev-vdW-DF2 single point, with a search for lower electronic states, in the DFT code, 2 runs (80 to 81 atoms): 126 to 254 s each on 8 vCPUs (AMD EPYC, AMD EPYC 9755).", "r²SCAN relaxation (431 atoms): 24 s on one H100.", "rev-vdW-DF2 single point, with a search for lower electronic states, in the DFT code, 2 runs (431 to 432 atoms): 31 to 35 s each on one H100."]}